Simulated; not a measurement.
{"formula": "Ca3Ga2Si3", "space_group": "Cmcm", "property": "plasma frequency and Fermi velocity", "method": {"name": "r²SCAN", "program": "The DFT code and BoltzTraP2 26.3.1", "known_error": "In our tests on 28 metals, its plasma frequencies missed the measured ones by 13% in the median and were mostly too high, most of all in the magnets Fe and FeSn, at 1.7 and 2.6 times the measured."}, "notes": ["BoltzTraP2 interpolated the bands from 1930 irreducible k-points. The sums over the Fermi surface are at 300 K, without spin–orbit coupling. The plasma frequency is Drude's, unscreened. All electrons are taken to have one mean free path λ, which isn't calculated. Correlations that make electrons heavier are left out."], "values": {"plasma_frequency_eV": 2.83, "rms_fermi_velocity_1e5_m_per_s": 3.99, "resistivity_times_mean_free_path_1e-16_ohm_m2": 26.7, "lowest_plasma_frequency_eV": 2.17, "highest_plasma_frequency_eV": 3.49, "resistivity_times_mean_free_path_along_best_axis_1e-16_ohm_m2": 17.9, "resistivity_times_mean_free_path_along_worst_axis_1e-16_ohm_m2": 38.0}, "structure": {"cell": {"a": 4.188, "b": 11.184, "c": 15.083}, "sites": [["Ca", "4c", 0, 0.045, 0.25], ["Ca", "8f", 0, 0.345, 0.1008], ["Ga", "8f", 0, 0.37, 0.6205], ["Si", "4c", 0, 0.766, 0.25], ["Si", "8f", 0, 0.0813, 0.0471]], "relaxed_in": "r²SCAN", "starting_structure": "a calculated one from the Alexandria database"}, "ground_state": {"method": "r²SCAN", "program": "dft", "energy_above_hull_meV_per_atom": 81, "magnetic_order": "none"}, "notes_on_the_results": {"notes": ["The plasma frequency is 3.49 eV along a, 2.67 along b and 2.17 along c, with a root mean square of 2.83. On their own k-mesh, these sums have 0.43 states per eV and atom at the Fermi level.", "The resistivity times λ is 17.9 × 10⁻¹⁶ Ω m² along a, 32.9 along b and 38.0 along c, with a harmonic mean of 26.7."]}, "run_times": {"this_property": ["r²SCAN single point with band energies, 10 runs (16 atoms, 180 k-points): from 22 s (bands at 134 k-points) to 65 s (bands at 320 k-points) on 16 vCPUs (Intel Xeon), summing to 7.7 min.", "BoltzTraP2, band interpolation and Boltzmann transport, 5 runs (16 atoms, 8 bands): from 3 s (54 irreducible k-points) to 26 s (1,930 irreducible k-points) on 4 vCPUs (AMD EPYC), summing to 45 s.", "Together these used 2.1 vCPU-hours."]}}